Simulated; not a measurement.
{"formula": "ScPSe2S2", "space_group": "P-1", "property": "large polarons", "method": {"name": "r²SCAN+rVV10, by Fröhlich's model and Feynman's solution of it, from the band masses, the Born charges and the vibrations at Γ, with the response to a field in r²SCAN", "program": "dft", "known_error": "In our tests on six simple semiconductors and halides, the electrons' coupling lay within 20% of the value that follows from measurements in five (listed by Devreese, arXiv:cond-mat/0004497) and was half of it in CuCl (whose measured phonon we took from memory), and holes, edges of d or f bands and compounds of Pb, Bi or Po weren't tested."}, "notes": ["Spin–orbit coupling is left out. Where an edge is made of the levels of Se, other than s levels, it can change that carrier's mass severalfold, and the other values change with the mass.", "Masses are in electron masses, at the polar phonons' energy from each band edge, and α is the Fröhlich coupling. The model leaves out short-range forces, which can trap a carrier whatever its α.", "Here k is in the reciprocal vectors of the cell that is given.", "The remaining notes are on the crystal's structure and ground state.", "The gap in r²SCAN+rVV10 is typically 20 to 30% too narrow, by our tests."], "caution": "Some of these results are doubtful; see the notes after them.", "structure": {"cell": {"a": 6.354, "b": 6.606, "c": 6.871, "alpha": 86.88, "beta": 89.64, "gamma": 80.6}, "sites": [["Sc", "2i", 0.2081, 0.19, 0.062], ["P", "2i", 0.3057, 0.769, 0.8077], ["Se", "2i", 0.1092, 0.5264, 0.7731], ["Se", "2i", 0.4174, 0.2622, 0.3793], ["S", "2i", 0.0745, 0.0243, 0.7521], ["S", "2i", 0.406, 0.7862, 0.09]], "relaxed_in": "r²SCAN+rVV10", "starting_structure": "a calculated one from the Open Quantum Materials Database"}, "values": {"electron_frohlich_coupling": 0.976, "electron_polaron_binding_meV": 35, "electron_polaron_mass_m_e": 1.1, "hole_frohlich_coupling": 1.1, "hole_polaron_binding_meV": 40, "hole_polaron_mass_m_e": 1.6, "mean_longitudinal_polar_phonon_meV": 36}, "ground_state": {"method": "r²SCAN+rVV10", "program": "dft", "energy_above_hull_meV_per_atom": 5, "magnetic_order": "none"}, "notes_on_the_results": {"notes": ["ε∞ is 6.25 and ε₀ is 9.43, and 1/ε∞ − 1/ε₀, as a mean over directions, is 0.0509. The longitudinal polar modes that screen most lie between 22 and 65 meV.", "Electrons, at a point near k = (0.08, 0.02, 0.26): the conductivity mass is 0.89, and α uses ⟨√m⟩² = 0.96. Summed over the polar modes, α is 0.98, and with a mean phonon of 35 meV the length √(ħ/2mω) is 10.6 Å. The polaron is bound by 35.0 meV, and its mass is 1.1. With the band's anisotropy, the coupling adds to the polaron's mass, to first order, as α = 1.14 would in a round band. By direction and band, the masses run from about 0.57 to 3.0 or more, so one mass stands for them only roughly.", "Holes, at a point near k = (−0.45, 0.06, 0.15): the conductivity mass is 1.3, and α uses ⟨√m⟩² = 1.2. Summed over the polar modes, α is 1.10, and with a mean phonon of 36 meV the length √(ħ/2mω) is 9.5 Å. The polaron is bound by 39.9 meV, and its mass is 1.6. Another valley at the zone-boundary point k = (0, 0, 0.5), 0.08 eV further from the gap, is left out.", "Each band within 0.12 eV of an edge is calculated out to 0.4 Å⁻¹ from it, and interpolated smoothly between the calculated directions. The conductivity mass is from the carriers' mean squared speed in those bands, by Boltzmann's weights. Their kT is set to two fifths of the phonons' energy, so that a parabolic band's current would be carried at that energy.", "For the coupling and the range of masses, a band is taken as a parabola in each direction, which understates α and the polaron's mass where it flattens further out. Where it doesn't reach the phonons' energy, the parabola is fitted where it comes nearest to that, and is rough. In the coupling, a split-off band counts by its Boltzmann factor at 300 K, or is left out if it's over 0.04 eV away and flat in some direction. A polaron's mass is the conductivity mass times the factor that Feynman's whole solution gives for the ellipsoid that best fits its band.", "With so narrow a calculated gap, ε∞ and a light band's mass can be far off, and the polarons' values with them."]}, "run_times": {"this_property": ["r²SCAN+rVV10 finite-difference Γ-point phonons with their ground state (12 atoms, 60 k-points): 3.8 min on 16 vCPUs (Intel Xeon).", "r²SCAN DFPT permittivity and Born charges with their ground state (12 atoms, 60 k-points, further k-points of its own for the field's response): 41 s on 16 vCPUs (Intel Xeon).", "r²SCAN+rVV10 single point with band energies, 2 runs (12 atoms, 36 k-points): 10 s (bands at 392 k-points) and 10 s (bands at 393 k-points) on 16 vCPUs (AMD EPYC).", "r²SCAN+rVV10 single point with band energies, 3 runs (12 atoms, 36 k-points): from 5 s (bands at 1 k-point) to 15 s (bands at 7 k-points) on 4 vCPUs, summing to 25 s.", "Together these used 79 vCPU-minutes."]}}